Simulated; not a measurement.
{"formula": "Ba2InSn7", "space_group": "P-4m2", "property": "relaxed structure and formation energy", "method": {"name": "r²SCAN", "program": "dft", "known_error": "On alloys and other crystals with few anions or none in our tests, it missed measured formation enthalpies by 0.05 eV per atom and volumes by 1.5% on average. Its competing phases and elements may have used any of our builds. Put on one zero, their energies agreed within 0.13 meV per atom in nine of ten, but about one magnetic run in fifty ended in another state."}, "notes": ["A learned potential took the relaxation's first steps, and DFT finished it. No distortion of lower symmetry was looked for, except any that an order of spins or orbitals brings, so the crystal may be unstable against one.", "The values with spin–orbit coupling rest on a further run, with no atom moved. All the others leave it out.", "The hull is built from a list of measured and predicted phases of these elements, in the same method. Most of those were relaxed by a learned potential and then loosely by DFT, which in a few left the potential's cell as it was.", "The states at the Fermi level are averaged over about 0.1 eV.", "A label such as Sn1 counts that element's sites, in the structure's order.", "The formation energy is relative to bcc Ba, tetragonal In and grey Sn.", "Our list of phases has no other structure of this formula, so none was compared.", "r²SCAN puts grey tin, the reference for Sn, about 0.1 eV per atom too far below white tin, the metal (against the real difference in Mehl et al., arXiv:2010.07168). So a metal's formation energy can be about 0.1 eV too high for each Sn atom, as our fit to measured intermetallics also finds, with a wide scatter. That changes its energy above the hull only where elemental Sn is a competing phase."], "values": {"formation_energy_eV_per_atom": -0.347, "energy_above_hull_meV_per_atom": 83, "cohesive_energy_eV_per_atom": 3.28, "band_gap_eV": 0.0, "states_at_fermi_level_per_eV_per_atom": 0.42, "unenhanced_sommerfeld_coefficient_mJ_per_K2_per_mol_of_atoms": 0.99, "density_g_per_cm3": 6.24, "volume_Å3_per_atom": 32.45, "magnetic_order": "none", "formation_energy_with_spin_orbit_eV_per_atom": -0.347, "band_gap_with_spin_orbit_eV": 0.0, "states_at_fermi_level_with_spin_orbit_per_eV_per_atom": 0.42, "dimensions_of_bonding": 3, "is_polar": false, "nearest_neighbours_Å": {"Sn–Sn": 2.92, "In–Sn": 3.02, "Ba–Sn": 3.76}, "neighbours": {"Ba": "16 Sn at 3.76 to 4.21 Å and 2 In at 3.82 Å", "In": "4 Sn at 3.02 Å and 4 Ba at 3.82 Å", "Sn1, Sn2 and Sn3": "4 Sn at 3.01 to 3.02 Å and 4 Ba at 3.82 to 3.83 Å", "Sn4": "5 Sn (1 at 2.92 and 4 at 3.01 Å) and 5 Ba (1 at 3.76 and 4 at 4.21 Å)", "Sn5": "3 Sn (1 at 2.92 and 2 at 3.02 Å), 2 In at 3.02 Å and 5 Ba (1 at 3.79 and 4 at 4.19 Å)"}, "lowest_mixture_of_other_formulas": [{"formula": "BaSn2", "space_group": "P-3m1", "share_of_atoms": 0.525, "formation_energy_eV_per_atom": -0.696, "structure_is_from": "the Materials Project"}, {"formula": "Sn", "share_of_atoms": 0.35}, {"formula": "BaIn4", "space_group": "I4/mmm", "share_of_atoms": 0.125, "formation_energy_eV_per_atom": -0.513, "structure_is_from": "the Materials Project"}], "energy_above_that_mixture_meV_per_atom": 83}, "structure": {"cell": {"a": 5.568, "c": 10.468}, "sites": [["Ba", "2g", 0, 0.5, 0.2494], ["In", "1a", 0, 0, 0], ["Sn", "1b", 0.5, 0.5, 0], ["Sn", "1c", 0.5, 0.5, 0.5], ["Sn", "1d", 0, 0, 0.5], ["Sn", "2g", 0, 0.5, 0.609], ["Sn", "2g", 0, 0.5, 0.8877]], "relaxed_in": "r²SCAN", "before_relaxation": {"source": "a calculated one from the Alexandria database", "space_group": "P-4m2", "cell": {"a": 5.477, "c": 11.255}, "sites": [["Ba", "2g", 0, 0.5, 0.2508], ["In", "1a", 0, 0, 0], ["Sn", "1b", 0.5, 0.5, 0], ["Sn", "1c", 0.5, 0.5, 0.5], ["Sn", "1d", 0, 0, 0.5], ["Sn", "2g", 0, 0.5, 0.6173], ["Sn", "2g", 0, 0.5, 0.8838]]}}, "notes_on_the_results": {"notes": ["No lower state came from starting with parallel or opposed spins."]}, "run_times": {"relaxation_and_ground_state": ["The learned potential PET-MAD, first guess at the structure, which DFT may not use (10 atoms): 13 s on 4 vCPUs (AMD EPYC).", "r²SCAN single point, 9 runs (10 atoms): from 12 s (100 k-points, light settings) to 35 s (294 k-points) on 4 vCPUs, summing to 3.2 min.", "r²SCAN single point, 2 runs (20 atoms, spin-polarised, light settings): 21 s (64 k-points) and 24 s (50 k-points) on 16 vCPUs (AMD EPYC).", "r²SCAN relaxation (10 atoms, 128 k-points, 5 steps): 9 s on 16 vCPUs (AMD EPYC).", "r²SCAN single point with band energies (10 atoms, 150 k-points, bands at 91 k-points): 18 s on 16 vCPUs (Intel Xeon).", "r²SCAN single point with density of states (10 atoms, 64 k-points, 512-point k-mesh for the density of states): 27 s on 4 vCPUs (AMD EPYC).", "r²SCAN+SOC single point with density of states (10 atoms, 64 k-points, 512-point k-mesh for the density of states): 35 s on 16 vCPUs (AMD EPYC).", "Together these used 44 vCPU-minutes."]}}